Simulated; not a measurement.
{"formula": "BaAu2Ge2", "space_group": "I4/mmm", "property": "optical response and colour of a metal", "method": {"name": "r²SCAN", "program": "dft", "known_error": "In our tests on 21 metals, its reflectance near 633 nm missed the measured one by 4 percentage points in the median, but by 19 to 28 in copper, TiN and AuAl₂, and in an earlier test by 38 in VN."}, "notes": ["The spectrum is that of independent particles, without local fields or spin–orbit coupling. The free electrons' damping isn't calculated, but taken as 0.1 eV. The transitions between bands are smeared by 0.1 eV, and their lifetimes, which would smooth peaks and dips, are left out.", "A reflectance is a flat surface's at normal incidence, and the colour is that of its mirror reflection in daylight. They and ε are means over polarisations. The film is free-standing and has that mean ε, and the sunlight is AM1.5G. The sphere is far smaller than the wavelength, and a value for a range is a mean over photon energy. The dip is the lowest clear local minimum from 390 to 750 nm, and its place is only rough.", "r²SCAN puts the filled d bands of Au too high, so any transitions from them begin too low, in a true metal by some tenths of an eV.", "The lowest plasmon is taken as the first energy at which ε₁ rises through zero with an ε₂ under 2, or under 5 if that zero is sharp. The strongest peak of energy loss can lie far higher. Over 8 eV ε₁ often grazes zero, so the plasmon can be many eV wide, and another zero could have counted. Its energy hasn't been tested against measurement."], "caution": "The crystal's structure or ground state is in some doubt; see the notes after the results.", "values": {"unscreened_plasma_energy_of_free_electrons_eV": 5.24, "least_unscreened_plasma_energy_over_polarisations_eV": 5.02, "polarisation_of_plasmon_and_onset": "along c", "lowest_plasmon_eV": 11.49, "interband_onset_eV": null, "reflectance_percent": {"450 nm": 51, "550 nm": 49, "633 nm": 45, "650 nm": 45}, "permittivity_at_633_nm": {"ε1": 5.5, "ε2": 14}, "dip_in_reflectance": {"wavelength_nm": 650, "reflectance_percent": 45}, "interband_ε2": {"0.5 eV": 36, "0.75 eV": 19, "1 eV": 13, "1.25 eV": 7.9, "1.5 eV": 8.0, "2 eV": 14, "3 eV": 16, "5 eV": 6.3}, "colour_CIELAB": {"L*": 75, "a*": -2, "b*": -3, "C*": 4}, "sunlight_absorbed_by_an_opaque_piece_percent": 45, "daylight_through_a_10_nm_film_percent": 26, "width_of_hyperbolic_range_eV": 0.0, "absorption_of_a_small_sphere_in_water_um2_per_um3": {"400 to 700 nm": 15, "700 to 1350 nm": 8.9}, "mean_interband_ε2_from_800_to_2500_nm": 15}, "structure": {"cell": {"a": 4.664, "c": 10.506}, "sites": [["Ba", "2a", 0, 0, 0], ["Au", "4d", 0, 0.5, 0.25], ["Ge", "4e", 0, 0, 0.3746]], "relaxed_in": "r²SCAN", "starting_structure": "a calculated one from the Materials Project"}, "ground_state": {"method": "r²SCAN", "program": "dft", "energy_above_hull_meV_per_atom": 14, "magnetic_order": "none"}, "notes_on_the_results": {"notes": ["The free electrons' plasma energy is 5.24 eV (5.0 across c and 5.7 along c). The plasmon is given for light polarised along c, where the crystal conducts best. That polarisation's ε₁ first rises through zero at 4.01 eV, but with an ε₂ of 5.4 that is too damped to count as a plasmon. The lowest zero that is sharp, or has little loss, is the plasmon at 11.49 eV.", "Up to 8 eV, the mean ε₂ of the transitions between bands has local peaks of 37 at 0.5 eV and 18 at 2.4 eV. For light polarised along c, the ε₂ of the transitions between bands is already over 1 at 0.3 eV, the lowest energy that is looked at, so no onset is given. A clear window, in which it stays under 1 just above the plasmon, is looked for only where the plasmon lies under 5 eV.", "At 633 nm, by axis, ε is 8.3 + 15i across c and −0.21 + 12i along c.", "Between 0.5 and 5 eV, a small sphere of it in water absorbs with its most prominent peak at 1.24 eV, where its cross-section for each volume is 12 μm² per μm³ and ε is −1.8 + 7.8i for the polarisation that absorbs most. By 5 eV that cross-section has risen further, to 68. The sphere's plasmon needs ε₁ near −3.5 and a small ε₂.", "From 1.29 eV to 2.88 eV, ε₁ is negative for one polarisation and positive for another, and that is the widest of several such stretches. But to count as hyperbolic it has to be larger in size than ε₂ in both, and no such range is 0.05 eV wide. Within that stretch it comes nearest at 1.52 eV, where ε is 9.6 + 9.7i across c and −9.8 + 8.0i along c.", "The remaining notes are on the crystal's structure and ground state.", "Another structure of this formula, one built by analogy with a form of BaAu₂Sn₂, in space group P4/nmm, lies 5 meV per atom below the crystal."]}, "run_times": {"this_property": ["r²SCAN single point with independent-particle optics (5 atoms, 512 k-points, 77 bands, k·p interpolation between the k-points): 64 s on 4 vCPUs (Intel Xeon)."]}}